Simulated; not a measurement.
{"film": "amorphous GeSe", "guest": "Y", "charge": "+1", "method": "Plane-wave PAW DFT in our DFT code, at Γ, in fixed periodic cells with one added atom of the guest. Many starts were proposed by a learned potential, and r²SCAN found every structure here, with a cutoff of 330 eV, coarse grids and a held total spin. Energies are single points at those structures, with a free spin and the program's search for lower electronic states, in r²SCAN, r²SCAN+rVV10 and PBEsol at 570 eV, and in HSE06 and DD-PBE0 at 510 eV. (The cutoffs are smooth, and the program's warnings quote their upper ends, 10% higher.) Another method may prefer another site, spin or path than r²SCAN's. DD-PBE0 is PBE0 with 1/ε∞ of exact exchange, here 0.11. A full shell with a wide gap was tested for a magnetic state only in r²SCAN. There is no spin–orbit coupling, and no thermal or zero-point term. A cell's highest filled and lowest empty Kohn–Sham levels are given where they lie at the guest, shifted for its images, which can put them outside the gap.", "cells": "The film is modelled by 6 periodic cells, with no surface, which were chosen from 10 for a low energy and a wide gap. First a learned NEP potential quenched them from the melt at a median rate of about 0.5 K/ps under 0.3 GPa, and the learned PET-MAD-S 1.6 annealed those. r²SCAN, in an earlier build of our DFT code, then aged each by keeping whichever of over 100 local disturbances lowered it, and r²SCAN+rVV10 relaxed it to zero stress. This record uses 2 of them.", "check_against_measurements": "This film and charge haven't been checked. In the method's main check, which it missed, singly charged ions' barriers in SiO₂ and As₂Se₃ were about a quarter too low. Six looser comparisons were from 56% too low to 31% too high, and four disputed or doubtful measurements were missed by factors of 2 to 9.", "known_errors": "Cells' barriers scatter by a median 21% of their mean. A missed chain leaves a barrier too high, and a missed site too low. Searched twice as hard from another seed, 11 barriers under 2.8 eV moved by a mean of 7% (37% at worst). Higher ones are usually too high: 11 moved by a mean of 12% (39% at worst), mostly downwards. The RPA, at r²SCAN's structures, differed from 113 full shells' barriers by a mean of 4%, and VASP's r²SCAN from 14 barriers by 1%. In cells four times as large, 9 barriers at charge +1 moved by a mean of 1.4%, and 3 other saddles weren't found again. Real films have rarer and deeper traps, and other defects, than a few small cells do.", "film_alone": {"atoms_in_a_cell": {"Ge": 52, "Se": 52}, "density_g_per_cm3": 4.72, "r²SCAN_permittivity_at_Γ_as_a_median_of_three_cells": {"static": 15.19, "optical": 8.98}, "gap_at_Γ_eV": {"r²SCAN": 0.98, "r²SCAN+rVV10": 0.97, "PBEsol": 0.78, "HSE06": 1.33, "DD-PBE0": 1.3}}, "definitions": "A cell's barrier is the highest top on the lowest chain of hops found that takes the guest from its lowest site to a site at least 10 Å away, and counts from the lowest site. The search, in r²SCAN, pulled the guest from the low sites in many directions, ran elastic bands between some of them, converged the saddles that mattered, and relaxed to both sides of each. The other methods were run only at the first site and r²SCAN's one or two highest tops, so they can miss their own highest. It's that atom's own barrier, with no field and no other defect. The charge is the whole cell's, and the barrier has no correction for its images. The film's strain energy is that of its atoms as they stand, with the guest taken away, over the untouched film. Its lasting change compares the last site with the first, each emptied and relaxed. Two of the film's atoms count as bonded up to 0.33 Å over their covalent radii's sum, unless both are Si, Ge, B or P and they share two or more N, O or C neighbours. A bond is listed as broken or made only if their distance also changes by over 0.5 Å, and a metal's contacts with metals, Si or Ge aren't listed.", "this_charge's_mean_energy_over_the_stablest_at_mid-gap_eV": {"r²SCAN": 0.0, "HSE06": 0.0}, "mean_barrier_eV": {"r²SCAN": 1.54, "r²SCAN+rVV10": 1.52, "PBEsol": 1.48, "HSE06": 1.73, "DD-PBE0": 1.52}, "methods_spread_percent_of_r²SCAN's": 16, "methods_agree_on_the_cells'_order": true, "rates": {"about": "log₁₀ of the rate a second of such a move, from each method's mean barrier, with an assumed prefactor of 10¹³ a second, no field, and the film and the charge unchanged. An error of 0.2 eV is 1.5 powers of ten at 400 °C.", "100 °C": {"r²SCAN": -7.8, "r²SCAN+rVV10": -7.5, "PBEsol": -7.0, "HSE06": -10.4, "DD-PBE0": -7.5, "r²SCAN's_slowest_and_fastest_cells": [-9.9, -5.6]}, "400 °C": {"r²SCAN": 1.5, "r²SCAN+rVV10": 1.6, "PBEsol": 1.9, "HSE06": 0.0, "DD-PBE0": 1.6, "r²SCAN's_slowest_and_fastest_cells": [0.3, 2.7]}}, "by_cell": {"cell 1": {"search": "194 pulls and 7 bands met 112 sites and 26 converged saddles, in 11,471 force calls, of which the last 3,944 gained little or nothing.", "barrier_eV": {"r²SCAN": 1.38, "r²SCAN+rVV10": 1.38, "PBEsol": 1.48, "HSE06": 1.61, "DD-PBE0": 1.44}, "r²SCAN": {"lowest_site": {"film's_bonds_changed": {"broken": {"Ge–Se": 6, "Ge–Ge": 1}, "made": {"Ge–Se": 4, "Ge–Ge": 1}}, "neighbours_Å": "Se 2.77, Se 2.81, Se 2.88, Se 2.92, Se 2.97, Se 2.99", "guest's_Bader_charge_e": 1.96, "cell's_moment_μB": 0, "film's_strain_energy_eV": 2.48, "atoms_within_3.6_Å_of_the_guest_xyz": "Se 1.32 -1.90 1.54; Se 1.00 -0.50 -2.57; Se -2.38 -1.36 -0.87; Se -1.20 0.86 2.52; Se -1.03 2.31 -1.56; Se 2.18 2.00 0.41"}, "highest_top": {"distance_from_the_lowest_site_Å": 6.6, "film's_bonds_changed_since_then": {"broken": {"Ge–Se": 5, "Ge–Ge": 1}, "made": {"Ge–Se": 4}}, "neighbours_Å": "Se 2.83, Se 2.89, Se 2.89, Se 3.05, Ge 3.11, Se 3.12", "guest's_Bader_charge_e": 1.96, "cell's_moment_μB": 0, "film's_strain_energy_eV": 2.4, "atoms_within_3.6_Å_of_the_guest_xyz": "Se -0.16 2.55 1.21; Se -0.53 0.48 -2.80; Se -2.88 0.30 0.07; Se 2.76 -0.27 1.26; Ge 0.25 -2.80 -1.32; Se 0.24 -2.85 1.24"}, "hops": [{"top_eV": 0.9, "neighbours_at_the_top_Å": "Se 2.74, Se 2.80, Se 2.92, Se 3.04, Se 3.10, Se 3.44", "next_site_eV": 0.46, "neighbours_there_Å": "Se 2.74, Se 2.85, Se 2.89, Se 2.89, Se 2.95, Se 3.20, Ge 3.45", "guest_moves_Å": 2.9, "film's_largest_move_Å": 0.7}, {"top_eV": 1.3, "neighbours_at_the_top_Å": "Se 2.71, Se 2.82, Se 2.82, Se 3.06, Se 3.06, Ge 3.11, Ge 3.28, Se 3.46", "next_site_eV": 0.87, "neighbours_there_Å": "Se 2.73, Se 2.92, Se 2.98, Se 2.99, Se 3.02, Se 3.16, Se 3.40", "guest_moves_Å": 1.3, "film's_largest_move_Å": 1.8, "lesser_sites_passed": 1}, {"top_eV": 1.21, "neighbours_at_the_top_Å": "Se 2.78, Se 2.84, Se 2.90, Se 2.91, Se 2.97, Se 3.05, Ge 3.21, Se 3.68", "next_site_eV": 0.73, "neighbours_there_Å": "Se 2.81, Se 2.86, Se 2.87, Se 2.92, Se 3.03, Se 3.08, Se 3.50", "guest_moves_Å": 2.8, "film's_largest_move_Å": 1.5, "lesser_sites_passed": 3}, {"top_eV": 1.3, "neighbours_at_the_top_Å": "Se 2.86, Se 2.90, Se 2.92, Se 2.97, Se 3.14, Ge 3.47, Se 3.65, Se 3.68", "next_site_eV": 1.02, "neighbours_there_Å": "Se 2.90, Se 2.95, Se 2.96, Se 2.98, Se 3.02, Se 3.12, Ge 3.31", "guest_moves_Å": 2.3, "film's_largest_move_Å": 1.8, "lesser_sites_passed": 2}, {"top_eV": 1.38, "neighbours_at_the_top_Å": "Se 2.83, Se 2.89, Se 2.89, Se 3.05, Ge 3.11, Se 3.12", "next_site_eV": 0.6, "neighbours_there_Å": "Se 2.79, Se 2.90, Se 2.91, Se 2.99, Se 3.04, Se 3.14", "guest_moves_Å": 3.8, "film's_largest_move_Å": 1.1, "lesser_sites_passed": 3}, {"top_eV": 1.26, "neighbours_at_the_top_Å": "Se 2.77, Se 2.77, Se 2.90, Se 2.97, Ge 3.01", "next_site_eV": 0.72, "neighbours_there_Å": "Se 2.72, Se 2.76, Se 2.81, Se 2.88, Ge 3.09, Ge 3.22", "guest_moves_Å": 4.9, "film's_largest_move_Å": 0.9, "lesser_sites_passed": 2}], "film's_bonds_changed_at_the_end": {"broken": {"Ge–Se": 2, "Ge–Ge": 1}, "made": {"Ge–Se": 2}}, "lasting_change_in_the_film_eV": 0.0}}, "cell 2": {"search": "138 pulls and 4 bands met 101 sites and 16 converged saddles, in 7,710 force calls, of which the last 3,852 gained little or nothing.", "barrier_eV": {"r²SCAN": 1.7, "r²SCAN+rVV10": 1.66, "PBEsol": 1.48, "HSE06": 1.86, "DD-PBE0": 1.6}, "r²SCAN": {"lowest_site": {"film's_bonds_changed": {"broken": {"Ge–Se": 4, "Ge–Ge": 1}, "made": {"Ge–Se": 3}}, "neighbours_Å": "Se 2.78, Se 2.78, Se 2.88, Se 2.90, Se 2.94, Se 3.12, Ge 3.18", "guest's_Bader_charge_e": 1.92, "cell's_moment_μB": 0, "film's_strain_energy_eV": 2.2, "atoms_within_3.6_Å_of_the_guest_xyz": "Se 0.30 2.72 0.50; Se 2.28 -0.50 1.52; Se 0.15 -1.62 -2.38; Se -2.83 0.16 -0.61; Se -0.40 -2.79 0.84; Se 1.85 1.45 -2.05; Ge -1.35 -0.62 2.82"}, "highest_top": {"distance_from_the_lowest_site_Å": 6.9, "film's_bonds_changed_since_then": {"broken": {"Ge–Se": 2}, "made": {"Ge–Se": 1}}, "neighbours_Å": "Se 2.75, Se 2.81, Se 2.83, Se 2.88, Se 3.08", "guest's_Bader_charge_e": 1.96, "cell's_moment_μB": 0, "film's_strain_energy_eV": 2.05, "atoms_within_3.6_Å_of_the_guest_xyz": "Se -0.63 -2.06 -1.70; Se 0.03 1.58 -2.31; Se 2.26 -1.36 1.02; Se 0.71 1.73 2.20; Se -2.35 1.90 0.62"}, "hops": [{"top_eV": 1.63, "neighbours_at_the_top_Å": "Se 2.76, Se 2.76, Se 2.78, Se 2.87, Ge 3.04, Se 3.30", "next_site_eV": 0.74, "neighbours_there_Å": "Se 2.73, Se 2.76, Se 2.77, Se 2.85, Se 2.85, Ge 3.07", "guest_moves_Å": 3.3, "film's_largest_move_Å": 1.2}, {"top_eV": 1.46, "neighbours_at_the_top_Å": "Se 2.70, Se 2.73, Se 2.80, Se 2.81, Se 3.22, Ge 3.22", "next_site_eV": 0.75, "neighbours_there_Å": "Se 2.77, Se 2.78, Se 2.86, Se 2.93, Se 2.98, Se 3.02", "guest_moves_Å": 3.0, "film's_largest_move_Å": 1.0, "lesser_sites_passed": 5}, {"top_eV": 1.7, "neighbours_at_the_top_Å": "Se 2.75, Se 2.81, Se 2.83, Se 2.88, Se 3.08", "next_site_eV": 1.15, "neighbours_there_Å": "Se 2.75, Se 2.83, Se 2.84, Se 2.88, Se 3.07, Ge 3.52", "guest_moves_Å": 3.6, "film's_largest_move_Å": 0.8, "lesser_sites_passed": 2}, {"top_eV": 1.48, "top_is": "a site with next to no barrier beside it", "neighbours_at_the_top_Å": "Se 2.80, Se 2.93, Se 2.97, Se 2.99, Se 3.08, Ge 3.29", "next_site_eV": 1.02, "neighbours_there_Å": "Se 2.76, Se 2.83, Se 2.84, Se 2.87, Se 3.03, Ge 3.51", "guest_moves_Å": 0.0, "film's_largest_move_Å": 0.6, "lesser_sites_passed": 1}, {"top_eV": 1.65, "neighbours_at_the_top_Å": "Se 2.69, Se 2.74, Se 2.79, Se 2.92, Se 3.24, Se 3.26", "next_site_eV": 0.79, "neighbours_there_Å": "Se 2.76, Se 2.79, Se 2.84, Se 2.84, Se 3.05, Se 3.06, Ge 3.18", "guest_moves_Å": 3.7, "film's_largest_move_Å": 0.6}], "film's_bonds_changed_at_the_end": {"broken": {"Ge–Se": 8, "Ge–Ge": 1}, "made": {"Ge–Se": 7, "Ge–Ge": 1}}, "lasting_change_in_the_film_eV": 0.48}}}, "run_times": ["further relaxations at one charge, in r²SCAN at the searches' cutoff, in our DFT code, 2 runs (105 atoms): 141 to 162 s each on one H100.", "a stretch of the search for hops, in r²SCAN at the searches' cutoff, in our DFT code, 2 runs (105 atoms): 1,059 to 1,537 s each on one H100.", "single points in r²SCAN, with the search for lower states, in our DFT code, 8 runs (104 to 105 atoms): 325 to 4,223 s each on 8 vCPUs (AMD EPYC 9755).", "single points in r²SCAN, then r²SCAN+rVV10, then PBEsol, with the search for lower states, in our DFT code, 6 runs (105 atoms): 469 to 1,550 s each on 8 vCPUs (AMD EPYC 9755).", "single points in HSE06, then DD-PBE0, with the search for lower states, in our DFT code, 6 runs (105 atoms): 44 to 60 s each on one H100.", "relaxations of the film with the guest taken out, in r²SCAN at the searches' cutoff, in our DFT code, 2 runs (104 atoms): 857 to 1,449 s each on 4 vCPUs (AMD EPYC 9755)."]}